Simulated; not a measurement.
{"formula": "CuPS3", "space_group": "C2/m", "property": "magnetic ground state among collinear orders", "method": {"name": "r²SCAN+rVV10", "program": "dft", "known_error": "On metals with no moment on V to Ni or in an f shell in our tests, it told rightly whether a magnet has a net moment or is an antiferromagnet in 4 of 7, gave moments to 7 of 18 that have no magnetic order, and made weak magnets' moments several times too large. Its competing phases and elements may have used any of our builds. Put on one zero, their energies agreed within 0.13 meV per atom in nine of ten, but about one magnetic run in fifty ended in another state."}, "notes": ["The moments are spins alone, and a site's is that within a sphere whose radius is about 0.4 of its atom's shortest bond.", "A label such as S1 counts that element's sites, in the structure's order.", "r²SCAN+rVV10 can give a metal moments that are too large, or that the real one lacks, and can choose the wrong order."], "caution": "Some of these results are doubtful; see the notes after them.", "structure": {"cell": {"a": 5.846, "b": 10.134, "c": 6.664, "beta": 106.95}, "sites": [["Cu", "4g", 0, 0.167, 0], ["P", "4i", 0.4421, 0, 0.8283], ["S", "4i", 0.2443, 0, 0.244], ["S", "8j", 0.2503, 0.3314, 0.2443]], "relaxed_in": "r²SCAN+rVV10", "starting_structure": "a calculated one from the Open Quantum Materials Database"}, "values": {"magnetic_order": "ferromagnetic", "kind_of_order_is_decided_in_this_method": false, "net_moment_μB_per_formula_unit": 0.92, "magnetisation_T": 0.11, "site_moments_μB": {"Cu": 0.38, "S1": 0.11, "S2": 0.1}, "spin_polarisation_at_fermi_level_percent": -41, "list_of_orders": [{"order": "parallel spins", "energy_meV_per_magnetic_atom": 0}, {"order": "spins opposed in none of the Cu–Cu pairs at 3.38 Å, all at 6.66 Å and all at 7.47 Å", "energy_meV_per_magnetic_atom": 1.4}, {"order": "spins opposed in 2/3 of the Cu–Cu pairs at 3.38 Å, half at 6.66 Å and none at 7.47 Å", "energy_meV_per_magnetic_atom": 6.2}, {"order": "spins opposed in 2/3 of the Cu–Cu pairs at 3.38 Å, 1/4 at 6.66 Å and all at 7.47 Å", "energy_meV_per_magnetic_atom": 7.3}]}, "ground_state": {"method": "r²SCAN+rVV10", "program": "dft", "energy_above_hull_meV_per_atom": 58}, "notes_on_the_results": {"notes": ["By their coarse meshes of k-points, the list's energies can be several meV off.", "The polarisation is averaged over about 0.1 eV, and is negative since it favours the minority spin.", "The crystal lies 58 meV per atom above another structure of this formula, one from the Materials Project in space group P4_2/mnm.", "The magnetic order is undecided, since the lowest states are too close to rank with confidence. One of them has opposed spins and no net moment, and the values are for another.", "This is the lowest state found from 14 collinear starts. The list's distances and energies, per Cu, are from rougher runs with fewer k-points, on the structure relaxed from parallel spins. With the two compared states relaxed and with the full k-points, the best other state lies 0.8 meV per Cu higher. The list leaves out further states, from +7.9 up.", "It isn't a half-metal: the majority spin has a gap of 2.33 eV, but the Fermi level lies 0.14 eV below it."]}}